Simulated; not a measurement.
{"formula": "Ti3Pt4Zn2", "space_group": "C2/m", "property": "plasma frequency and Fermi velocity", "method": {"name": "r²SCAN", "program": "The DFT code and BoltzTraP2 26.3.1", "known_error": "In our tests on 28 metals, its plasma frequencies missed the measured ones by 13% in the median and were mostly too high, most of all in the magnets Fe and FeSn, at 1.7 and 2.6 times the measured."}, "notes": ["BoltzTraP2 interpolated the bands from 1045 irreducible k-points. The sums over the Fermi surface are at 300 K, without spin–orbit coupling. The plasma frequency is Drude's, unscreened. All electrons are taken to have one mean free path λ, which isn't calculated. Correlations that make electrons heavier are left out."], "values": {"plasma_frequency_eV": 2.94, "rms_fermi_velocity_1e5_m_per_s": 2.68, "resistivity_times_mean_free_path_1e-16_ohm_m2": 16.2, "lowest_plasma_frequency_eV": 2.51, "highest_plasma_frequency_eV": 3.16, "resistivity_times_mean_free_path_along_best_axis_1e-16_ohm_m2": 13.4, "resistivity_times_mean_free_path_along_worst_axis_1e-16_ohm_m2": 21.1}, "structure": {"cell": {"a": 7.733, "b": 4.518, "c": 8.241, "beta": 102.09}, "sites": [["Ti", "2a", 0, 0, 0], ["Ti", "4i", 0.3635, 0, 0.2474], ["Pt", "4i", 0.0371, 0, 0.3186], ["Pt", "4i", 0.3151, 0, 0.9229], ["Zn", "4i", 0.2762, 0, 0.5901]], "relaxed_in": "r²SCAN", "starting_structure": "a calculated one from the Alexandria database"}, "ground_state": {"method": "r²SCAN", "program": "dft", "energy_above_hull_meV_per_atom": 83, "magnetic_order": "none"}, "notes_on_the_results": {"notes": ["The plasma frequency is 3.16 eV at 4° from a, 3.10 along b and 2.51 at 4° from the normal to the ab plane, with a root mean square of 2.94. On their own k-mesh, these sums have 0.72 states per eV and atom at the Fermi level.", "The resistivity times λ is 13.4 × 10⁻¹⁶ Ω m² along a, 15.7 along b and 21.1 normal to the ab plane, with a harmonic mean of 16.2."]}, "run_times": {"this_property": ["r²SCAN single point with band energies, 5 runs (9 atoms, 324 k-points): from 9 s (bands at 138 k-points) to 21 s (bands at 1,045 k-points) on 16 vCPUs (AMD EPYC), summing to 75 s.", "BoltzTraP2, band interpolation and Boltzmann transport, 3 runs (9 atoms, 4 bands): from 3 s (138 irreducible k-points) to 5 s (1,045 irreducible k-points) on 4 vCPUs (Intel Xeon), summing to 11 s.", "Together these used 21 vCPU-minutes."]}}